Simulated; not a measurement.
{"formula": "Sr2ZnTe2F2", "space_group": "P-4m2", "property": "refractive index and optical absorption", "method": {"name": "r²SCAN by independent particles, moved to HSE06's gap, without excitons, local fields, phonons or spin–orbit coupling", "program": "dft", "known_error": "In our tests on 54 crystals with direct gaps over 1.2 eV, it missed the refractive index measured below the gap by 3% on average, while Abbe numbers were about a quarter too high, and absorption near the edge was often only half the measured."}, "notes": ["If p, d or f levels of Te form a band edge, spin–orbit coupling mixes them, which can shrink the spread between polarisations.", "The onsets share the error of HSE06's gap. In our tests on 150 semiconductors to which it gave 1 to 4 eV, HSE06 missed the measured gap by 0.3 eV on average, and was up to about 1 eV too narrow in ionic ones.", "The remaining notes are on the crystal's structure and ground state.", "The gap in r²SCAN is typically 20 to 30% too narrow, by our tests.", "With spin–orbit coupling a gap in r²SCAN is usually too narrow, so it needn't be nearer the real one than the gap without."], "caution": "Some of these results are doubtful; see the notes after them.", "values": {"refractive_index_at_long_wavelengths": 2.31, "electronic_permittivity": 5.33, "refractive_index_at_589_nm": 2.46, "refractive_index_at_589_nm_by_polarisation": {"across c": 2.51, "along c": 2.36}, "birefringence_at_long_wavelengths": 0.096, "birefringence_at_589_nm": 0.143, "abbe_number": null, "onset_of_direct_absorption_at_1_per_μm_eV": 2.85, "onset_above_band_gap_eV": 0.17, "onset_of_direct_absorption_at_10_per_μm_eV": 3.95, "direct_absorption_at_589_nm_per_μm": 0, "efficiency_of_an_ideal_solar_cell_0.5_μm_thick_by_direct_absorption_percent": 6.5}, "structure": {"cell": {"a": 4.24, "c": 9.348}, "sites": [["Sr", "2g", 0, 0.5, 0.3569], ["Zn", "1a", 0, 0, 0], ["Te", "2g", 0, 0.5, 0.8273], ["F", "1c", 0.5, 0.5, 0.5], ["F", "1d", 0, 0, 0.5]], "relaxed_in": "r²SCAN", "starting_structure": "a calculated one from the Open Quantum Materials Database"}, "ground_state": {"method": "r²SCAN", "program": "dft", "energy_above_hull_meV_per_atom": 26, "magnetic_order": "none"}, "notes_on_the_results": {"notes": ["Every transition is moved up by 0.40 eV, which makes the least direct gap 2.70 eV, as in HSE06. That is also its band gap, to within 0.02 eV.", "The transition across r²SCAN's least direct gap, at Γ, is allowed: its Kane energy 2|p|²/m is 1.68 eV, as a mean over polarisations (2.5 across c and 0.00 along c). That is summed over the 2 transitions within about 0.03 eV of the lowest.", "Some polarisation reaches 1 per μm at 2.78 eV, and at 3.46 eV all of them do, a spread of 0.69 eV. By axis, it is first reached at 2.78 eV across c and 3.46 eV along c.", "Up to 10 eV, the mean ε₂, smoothed by 0.1 eV, has peaks of 0.88 at 3.3 eV and 11 at 5.2 eV.", "The mean index rises by 0.1372 from 656 to 486 nm, for an Abbe number of 10.6, which doesn't count, since the crystal absorbs at or near those wavelengths.", "Sunlight (AM1.5G) offers 4.2 mA/cm² above the band gap of 2.68 eV, of which a film 500 nm thick on a mirror, with no reflection at its front, absorbs 3.0. With only the radiative loss of a perfect absorber with that gap, a film's efficiency would be 6.5%.", "Spin–orbit coupling, which is left out, narrows the least direct gap by 0.27 eV, and may move the onsets by as much."]}, "run_times": {"this_property": ["HSE06 single point with band energies (7 atoms, 64 k-points, bands at 3 k-points): 16 s on 16 vCPUs (AMD EPYC).", "r²SCAN single point with independent-particle optics (7 atoms, 100 k-points, 50-point k-mesh for the optics, 81 bands, k·p interpolation between the k-points): 35 s on 4 vCPUs (AMD EPYC).", "r²SCAN single point with independent-particle optics (7 atoms, 100 k-points, 1 k-point for the optics, 23 empty bands): 10 s on 4 vCPUs (AMD EPYC).", "Together these used 7.3 vCPU-minutes."]}}